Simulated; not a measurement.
{"formula": "Ba3B6O11F2", "space_group": "P2_1", "property": "surface energy and band edges", "of": {"face": "(0 1 1)", "terminations": ["2 F, with Ba at 0.36 Å and Ba at 0.45 Å beneath it as cut", "BO, with B at 0.16 Å beneath it as cut"]}, "method": {"name": "r²SCAN on a slab", "program": "dft"}, "notes": ["The slab's two sides differ, so its energy and stress are their means, and any pair of numbers is in the order of the terminations.", "The slab is bare and stoichiometric. A learned potential (PET-OMat) chose its cut.", "The remaining notes are on the crystal's structure and ground state.", "The gap in r²SCAN is typically 20 to 30% too narrow, by our tests."], "caution": "Some of these results are doubtful; see the notes after them.", "structure": {"cell": {"a": 6.571, "b": 8.521, "c": 9.696, "beta": 101.27}, "sites": [["Ba", "2a", 0.0054, 0, 0.2398], ["Ba", "2a", 0.4363, 0.1537, 0.9649], ["Ba", "2a", 0.4383, 0.6465, 0.4578], ["B", "2a", 0.0052, 0.3202, 0.4524], ["B", "2a", 0.0791, 0.6274, 0.1358], ["B", "2a", 0.0821, 0.8528, 0.9338], ["B", "2a", 0.0916, 0.0959, 0.6349], ["B", "2a", 0.289, 0.3818, 0.2026], ["B", "2a", 0.3091, 0.8596, 0.7335], ["O", "2a", 0.0067, 0.6761, 0.2648], ["O", "2a", 0.0538, 0.4765, 0.4483], ["O", "2a", 0.0578, 0.022, 0.9584], ["O", "2a", 0.1164, 0.2917, 0.1582], ["O", "2a", 0.1214, 0.773, 0.0692], ["O", "2a", 0.1415, 0.2207, 0.535], ["O", "2a", 0.1765, 0.7612, 0.6237], ["O", "2a", 0.2618, 0.8214, 0.8687], ["O", "2a", 0.2841, 0.5414, 0.1864], ["O", "2a", 0.2876, 0.0241, 0.6958], ["O", "2a", 0.4704, 0.307, 0.2637], ["F", "2a", 0.3583, 0.4359, 0.8874], ["F", "2a", 0.3675, 0.933, 0.3863]], "relaxed_in": "r²SCAN", "starting_structure": "a measured one from the Crystallography Open Database", "slab": {"atoms": 132, "thickness_A": 19.0, "surface_cell": {"a": 6.57, "b": 12.91, "gamma": 81.6}}}, "values": {"mean_surface_energy_J_per_m2": null, "ionisation_energy_eV": null, "electron_affinity_eV": null}, "ground_state": {"method": "r²SCAN", "program": "dft", "energy_above_hull_meV_per_atom": 0, "magnetic_order": "none"}, "notes_on_the_results": {"notes": ["As cut, the slab has an electric field inside, from a polar cut or from charge that passes between its sides, and it wasn't relaxed. Another termination of this face needn't have one. Such a field tilts a slab's levels, and makes its energy depend on its thickness. So its figures are unreliable, and none is given as a value.", "The cut breaks 15.5 Ba–O (2.72 to 3.13 Å), 2.4 Ba–F (2.54 to 2.56 Å) and 2.4 B–O (1.45 to 1.52 Å) bonds per nm², for the two new faces together."], "on_the_method": {"known_error": "None applies, since it gives no value."}}, "run_times": {"this_property": ["The learned potential PET-OMat, first guess at the structure, which DFT may not use (44 atoms): 15 s on 4 vCPUs (AMD EPYC).", "The learned potential PET-OMat, screening and relaxations of candidate slabs, 5 runs: from 3.0 min (at most 128 atoms, 1 face) to 11 min (at most 200 atoms, 8 faces) on 16 vCPUs, summing to 35 min.", "r²SCAN single point, 21 runs: from 10 s (44 atoms, 32 k-points) to 8.4 min (132 atoms, 45 k-points, cell with vacuum) on 16 vCPUs, summing to 27 min.", "r²SCAN relaxation in a fixed cell, 8 runs (cell with vacuum): from 43 s (88 atoms, 4 k-points, 8 steps) to 94 s (132 atoms, 6 k-points, 7 steps) on 16 vCPUs (AMD EPYC), summing to 8.9 min.", "r²SCAN single point with band energies, 4 runs (132 atoms, cell with vacuum): from 2.9 min to 3.7 min (both of those: 6 k-points, bands at 17 k-points) on 16 vCPUs (AMD EPYC), summing to 13 min.", "r²SCAN single point with band energies, 2 runs (44 atoms, bands at 1 k-point): 31 s (12 k-points) and 38 s (16 k-points) on 4 vCPUs (AMD EPYC).", "HSE06 single point with band energies (44 atoms, 12 k-points, bands at 1 k-point): 52 s on 16 vCPUs (AMD EPYC).", "HSE06 single point, 3 runs (88 atoms, 4 k-points, cell with vacuum): 80 s to 1.9 min each on 16 vCPUs (AMD EPYC), summing to 5.0 min.", "Together these used 24 vCPU-hours.", "These runs were for 6 cuts of its faces together."]}}